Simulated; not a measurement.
{"formula": "ZnGa6Sn", "space_group": "P4/mmm", "property": "plasma frequency and Fermi velocity", "method": {"name": "r²SCAN", "program": "The DFT code and BoltzTraP2 26.3.1", "known_error": "In our tests on 28 metals, its plasma frequencies missed the measured ones by 13% in the median and were mostly too high, most of all in the magnets Fe and FeSn, at 1.7 and 2.6 times the measured."}, "notes": ["BoltzTraP2 interpolated the bands from 2176 irreducible k-points. The sums over the Fermi surface are at 300 K, without spin–orbit coupling. The plasma frequency is Drude's, unscreened. All electrons are taken to have one mean free path λ, which isn't calculated. Correlations that make electrons heavier are left out.", "The remaining notes are on the crystal's structure and ground state.", "r²SCAN puts grey tin, the reference for Sn, about 0.1 eV per atom too far below white tin, the metal (against the real difference in Mehl et al., arXiv:2010.07168). So a metal's formation energy can be about 0.1 eV too high for each Sn atom, as our fit to measured intermetallics also finds, with a wide scatter. That changes its energy above the hull only where elemental Sn is a competing phase."], "caution": "The crystal's structure or ground state is in some doubt; see the notes after the results.", "structure": {"cell": {"a": 4.193, "c": 8.542}, "sites": [["Zn", "1a", 0, 0, 0], ["Ga", "1c", 0.5, 0.5, 0], ["Ga", "1d", 0.5, 0.5, 0.5], ["Ga", "4i", 0, 0.5, 0.227], ["Sn", "1b", 0, 0, 0.5]], "relaxed_in": "r²SCAN", "starting_structure": "a calculated one from the Alexandria database"}, "values": {"plasma_frequency_eV": 10.55, "rms_fermi_velocity_1e5_m_per_s": 14.3, "resistivity_times_mean_free_path_1e-16_ohm_m2": 6.68, "lowest_plasma_frequency_eV": 10.23, "highest_plasma_frequency_eV": 10.71, "resistivity_times_mean_free_path_along_best_axis_1e-16_ohm_m2": 6.45, "resistivity_times_mean_free_path_along_worst_axis_1e-16_ohm_m2": 7.2}, "ground_state": {"method": "r²SCAN", "program": "dft", "energy_above_hull_meV_per_atom": 171, "magnetic_order": "none"}, "notes_on_the_results": {"notes": ["The plasma frequency is 10.71 eV in the ab plane and 10.23 along c, with a root mean square of 10.55. On their own k-mesh, these sums have 0.39 states per eV and atom at the Fermi level.", "The resistivity times λ is 6.45 × 10⁻¹⁶ Ω m² in the ab plane and 7.20 along c, with a harmonic mean of 6.68.", "The remaining notes are on the crystal's structure and ground state.", "Started from a learned potential's guess instead, DFT relaxes the crystal into another form, with space group P4/mmm and 18.79 Å³ per atom, which is 4 meV per atom lower."]}, "run_times": {"this_property": ["r²SCAN single point with band energies, 2 runs (8 atoms, 294 k-points): 18 s (bands at 60 k-points) and 22 s (bands at 140 k-points) on 4 vCPUs (Intel Xeon).", "r²SCAN single point with band energies, 8 runs (8 atoms, 294 k-points): from 6 s (bands at 320 k-points) to 21 s (bands at 1,088 k-points) on 16 vCPUs, summing to 89 s.", "BoltzTraP2, band interpolation and Boltzmann transport, 5 runs (8 atoms): from 18 s (8 bands, 140 irreducible k-points) to 47 s (8 bands, 2,176 irreducible k-points) on 4 vCPUs (Intel Xeon), summing to 2.2 min.", "Together these used 35 vCPU-minutes."]}}